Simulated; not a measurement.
{"formula": "InUBr6", "space_group": "R-3", "property": "orbital make-up of the electronic states", "method": {"name": "r²SCAN+U (U = 1 eV on uranium), with Löwdin's projections of the states", "program": "dft", "known_error": "We haven't tested it with a U on an f shell, and without a U another choice of orbitals often changes a share by 10 to 60% of itself, and typically moves a centre by 0.1 eV, or by 0.3 for an early metal's d and 0.7 for a metal's p."}, "notes": ["The DFT code projects the states on free atoms' orbitals, made orthogonal by Löwdin's method, and our own script averages over energy, so counts and shares are approximate.", "A shell's centre is the mean energy of the middle 80% of its filled states, over all its element's atoms, and its marks are the means around their 10% and 90% points. Its count includes its share of the bonds, so a formally empty shell has one too.", "Energies are from the valence-band top, and states are counted down to −12 eV, or −17 for In 5s, In 5p, U 6d and Br 4p. A shell may have gaps between its marks, so its centre is a mean and needn't be a level. Weight in a distant band can pull a mark far out, and the centre too.", "The U lowers the filled states of the shell that it acts on and raises the empty ones, so these figures depend on its size.", "In reality the 5f states of U are much changed by spin–orbit coupling and by correlation, which are left out, so their figures are only a rough guide.", "The shares of the highest filled and the lowest empty state are means over any states that are degenerate with them. Those within 0.3 eV can differ, since a flatter band nearby can outweigh that state.", "The rest of the states lies in shells that aren't named, such as most elements' outer s, or in no orbital, as between the atoms. Most metals' empty p shells aren't projected on, so their neighbours' counts and shares take in part of that weight.", "The d shell of U is wide enough to take in part of the neighbours' states, so its weight in the filled states can be too high.", "These states are calculated without spin–orbit coupling, which would split Br 4p and In 5p.", "The remaining notes are on the crystal's structure and ground state.", "The ground state's moments on uranium are the spins alone, without the orbital moments that spin–orbit coupling brings. The real moments on uranium, and their order, may be quite different, or they may vanish.", "In our tests on UO₂, CeO₂ and CeF₃, the gap in r²SCAN+U was about 1 to 3 eV too narrow (against the measured gaps in Chen and Kaltsoyannis, J. Phys. Chem. C 126, 11426, 2022; Lukens et al., Chemical Science, 2023; and Itoh et al., Journal of Luminescence, 2009).", "r²SCAN+U can choose the wrong magnetic order, or give one to a crystal that really has none."], "caution": "The crystal's structure or ground state is in some doubt; see the notes after the results.", "structure": {"cell": {"a": 7.187, "c": 20.067}, "sites": [["In", "3a", 0, 0, 0], ["U", "3b", 0, 0, 0.5], ["Br", "18f", 0.0094, 0.3784, 0.0892]], "relaxed_in": "r²SCAN+U (U = 1 eV on uranium)", "starting_structure": "a calculated one from the Alexandria database"}, "values": {"filled_shells": {"In 5s": {"electrons_per_atom": 1.9, "centre_eV": -2.24, "lower_mark_eV": -4.4, "upper_mark_eV": -0.1}, "In 5p": {"electrons_per_atom": 0.8, "centre_eV": null, "lower_mark_eV": null, "upper_mark_eV": -1.7}, "U 6d": {"electrons_per_atom": 2.5, "centre_eV": null, "lower_mark_eV": null, "upper_mark_eV": -2.2}, "U 5f": {"electrons_per_atom": 2.7, "centre_eV": -1.57, "lower_mark_eV": -2.3, "upper_mark_eV": -0.8}, "Br 4p": {"electrons_per_atom": 5.2, "centre_eV": -2.17, "lower_mark_eV": -3.4, "upper_mark_eV": -1.2}}, "shares_within_0.3_eV_of_the_valence_band_top_percent": {"Br 4p": 43, "In 5s": 40, "U 5f": 11, "U 6d": 3, "the rest": 3}, "shares_within_0.3_eV_of_the_conduction_band_bottom_percent": {"U 5f": 71, "Br 4p": 24, "In 5s": 2, "In 5p": 1, "the rest": 2}, "shares_of_the_highest_filled_state_percent": {"Br 4p": 53, "In 5s": 40, "the rest": 7}, "shares_of_the_lowest_empty_state_percent": {"U 5f": 74, "Br 4p": 21, "In 5p": 2, "In 5s": 1, "the rest": 2}}, "ground_state": {"method": "r²SCAN+U", "program": "dft", "energy_above_hull_meV_per_atom": 175, "magnetic_order": "antiferromagnetic"}, "notes_on_the_results": {"notes": ["Part of In 5p lies far down, among the s bands, which pull its lower mark down to −14.3 eV, and can pull its centre too, which comes out at −4.63 eV, so neither is given as a value.", "Part of U 6d lies far down, among the s bands, which pull its lower mark down to −14.5 eV, and can pull its centre too, which comes out at −4.65 eV, so neither is given as a value.", "The remaining notes are on the crystal's structure and ground state.", "The electrons with a U may settle in several states, and this is the lowest that a search found in this cell."]}, "run_times": {"this_property": ["r²SCAN+U single point with density of states (16 atoms, 48 k-points, 405-point k-mesh for the density of states, spin-polarised): 7.6 min on 16 vCPUs (Intel Xeon)."]}}